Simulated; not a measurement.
{"formula": "Li4GdSbO6", "space_group": "C2", "property": "magnetic ground state among collinear orders", "method": {"name": "r²SCAN", "program": "dft", "known_error": "On compounds whose moments are Gd's in our tests, it told rightly whether a magnet has a net moment or is an antiferromagnet in 74 of 88, and gave a net moment to 14 of the 68 antiferromagnets. Its competing phases and elements may have used any of our builds. Put on one zero, their energies agreed within 0.13 meV per atom in nine of ten, but about one magnetic run in fifty ended in another state."}, "notes": ["The moments are spins alone, and a site's is that within a sphere whose radius is about 0.4 of its atom's shortest bond.", "The values with spin–orbit coupling rest on a further run, with no atom moved and the spins started along c. All the others leave it out.", "The gap in r²SCAN is typically 20 to 30% too narrow, by our tests."], "caution": "Some of these results are doubtful; see the notes after them.", "structure": {"cell": {"a": 5.414, "b": 9.8, "c": 5.197, "beta": 107.07}, "sites": [["Li", "2a", 0, 0, 0], ["Li", "2a", 0, 0.2681, 0], ["Li", "2a", 0, 0.675, 0], ["Li", "2b", 0, 0.8041, 0.5], ["Gd", "2b", 0, 0.4686, 0.5], ["Sb", "2b", 0, 0.1391, 0.5], ["O", "4c", 0.2084, -0.0068, 0.7342], ["O", "4c", 0.2184, 0.2843, 0.7327], ["O", "4c", 0.2345, 0.1412, 0.2654]], "relaxed_in": "r²SCAN", "starting_structure": "a calculated one from the Open Quantum Materials Database"}, "values": {"magnetic_order": "ferromagnetic", "kind_of_order_is_decided_in_this_method": false, "net_moment_μB_per_formula_unit": 7.0, "magnetisation_T": 0.62, "site_moments_μB": {"Gd": 6.84}, "with_spin_orbit": {"sizes_of_spin_moments_μB": {"Gd": 6.81}, "net_spin_moment_μB_per_formula_unit": 6.97}, "without_it_on_the_same_k_points": {"sizes_of_spin_moments_μB": {"Gd": 6.84}, "net_spin_moment_μB_per_formula_unit": 7.0}}, "ground_state": {"method": "r²SCAN", "program": "dft", "energy_above_hull_meV_per_atom": 60}, "notes_on_the_results": {"notes": ["The lowest orders that were compared lie within 1 meV per magnetic atom of each other, so in this method the crystal would order only below about 10 K, if at all, unless other pairs of spins couple more strongly.", "The magnetic order is undecided, since the lowest states are too close to rank with confidence. One of them has opposed spins and no net moment, and the values are for another.", "This is the lowest state found from six collinear starts. With the full k-points, and relaxed only where that promised a gain, the best other state, in which the share of Gd–Gd pairs that are opposed is none at 5.20 Å, none at 5.41 Å and all at 5.60 Å, lies within 0.1 meV per Gd of it. The gap depends on the order: in r²SCAN and on the same k-points, another state, with opposed spins and no net moment, has a gap that is 0.13 eV wider."]}}